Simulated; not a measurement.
{"reaction": "WO2I2 → WOI2 + O", "what": "Loss of O from diiododioxotungsten as an atom, in the gas", "about": "Each species is calculated as one uncharged molecule in vacuum, in its lowest form found, whatever its form in a real solid, liquid or vapour. Molecules are chosen to fill series, and some have never been made.", "series": ["Loss of O from WO2Z2 as an atom, in the gas"], "method": {"program": "Our DFT code, in Gaussian basis sets, with all electrons and scalar relativity (X2C).", "structures": "Shapes, conformers and spins were searched with the learned potential OrbMol-v2. The lowest few of each spin were then relaxed in PBE0-D3(BJ), which also gave the harmonic vibrations. That used x2c-TZVPPall on C and H, and the energies' basis on other atoms.", "energies": "Single points on those structures, each with a search for lower electronic states, in x2c-TZVPPall (quadruple zeta from K on) with added diffuse functions, and with no counterpoise correction. Open shells are unrestricted, and so is a singlet where that lowers it. Each species has the spin that is lowest in ωB97M-V, which is the main method. ωB97M(2) is a double hybrid. Its second-order term can fail badly for a partly filled d shell, above all in the first row.", "CCSD(T)": "On restricted Hartree–Fock orbitals, in x2c-TZVPPall, plus MP2's change on going to x2c-QZVPPall with added diffuse functions. Hf to Hg instead have cc-pwCVTZ-PP and cc-pwCVQZ-PP, with core potentials. The valence is correlated, with any shells just under it, and the rest is frozen. It isn't extrapolated to a complete basis.", "ωB97M-V in PySCF": "A repeat in a second code, PySCF, on the same structures, in def2-TZVPPD, which has core potentials beyond Kr and otherwise no relativity.", "thermal_terms": "An ideal gas at 1 bar, of rigid rotors with PBE0-D3(BJ)'s unscaled harmonic vibrations. The entropy of modes under about 100 cm⁻¹ is damped by Grimme's formula. Only one conformer counts, so entropies and free energies of floppy molecules are rough. All the methods share these terms, and the spin–orbit shift.", "charges_and_bond_orders": "Intrinsic charges and spin populations come from our DFT code's own form of intrinsic atomic orbitals, and bond orders are Wiberg–Mayer indices in similar orbitals.", "spin_orbit_coupling": "Its shift is that of self-consistent two-component PBE0, in a triple-zeta basis with spin–orbit core potentials on heavy atoms. A light degenerate radical has its first-order lowering instead, and a free F, Cl or Br atom has its hydride's shift plus that lowering (an atom's from our DFT code's built-in PBE atom)."}, "check_against_measurements": "This reaction counts as unchecked, as the check had too few cases like it. On 30 measured transition metals' bond enthalpies (nearly all to F, Cl or methyl, and none of them to Zr or Hf), ωB97M-V is off by a mean of 18 kJ/mol (4.8%), and passes the marks that were set beforehand.", "check_of_the_search": "Of 139 random reactions that were searched again, with 2.5 times the effort and other random starts, 0 of 263 species and 2 of 32 saddles came out over 4 kJ/mol lower. The largest fall in a barrier was 41 kJ/mol (13%). The reaction enthalpies moved by a mean of 0.1 kJ/mol (0.04%). That leaves out 1 whose repeat hadn't ended.", "doubts": ["Some of these results are doubtful; see the notes after them."], "products_less_reactants": {"enthalpy_at_298_K_kJ_per_mol": {"ωB97M-V": 645.6, "PBE0-D3(BJ)": 653.3, "r²SCAN-D4": 694.5, "ωB97M(2)": 687.0, "CCSD(T)": 675.4, "ωB97M-V in PySCF": 641.9}, "agreement": "The 6 values agree on its sign. They span 53 kJ/mol, or 8% of ωB97M-V's.", "its_parts_kJ_per_mol": {"ωB97M-V electronic energy": 655.5, "spin–orbit shift": -4.6, "PBE0-D3(BJ) zero-point energy": -10.0, "heating to 298 K": 4.6}, "PBE0-D3(BJ)_entropy_at_298_K_J_per_mol_K": 158, "ωB97M-V_Gibbs_energy_at_1_bar_kJ_per_mol": {"298 K": 599, "500 K": 567, "700 K": 536}, "D3(BJ)_dispersion's_part_of_PBE0's_value_kJ_per_mol": 5.2}, "the_broken_bond_in_PBE0-D3(BJ)": {"ligand": "O", "distances_Å": {"W–O": 1.687}, "bond_order": 1.85, "relaxed_force_constant_N_per_m": 925, "ligand's_intrinsic_charge_e": -0.52, "ligand's_Bader_charge_e": -0.84, "electronic_energy_to_part_the_unrelaxed_fragments_kJ_per_mol": 704, "their_relaxation_afterwards_kJ_per_mol": {"the rest": -41, "the ligand": 0}}, "ceilings_on_the_rate": {"method": "A rough ceiling, as no path was searched: the equilibrium constant, times the rate at which the two products would rejoin if every collision of hard spheres 5 Å across did so, and at most kT/h. A barrier to rejoining, a change of spin or the need to line up makes the real rate lower, perhaps by powers of ten. It's the forward rate alone, in the high-pressure limit, so a small molecule at a reactor's pressure can be far slower, and a surface far faster. The rates aren't checked against measurements, and an error of 10 kJ/mol changes one 8-fold at 300 °C. The methods share their entropies, whose error can be tenfold too, and isn't in the spread.", "200 °C": {"log10_of_the_rate_per_s": {"ωB97M-V": -53.1, "PBE0-D3(BJ)": -53.9, "r²SCAN-D4": -58.5, "ωB97M(2)": -57.6, "CCSD(T)": -56.3}, "spread_across_methods_in_powers_of_ten": 5.4, "in_ωB97M-V": {"set_by": "the products' parting", "ΔH_kJ_per_mol": 646, "log10_of_the_prefactor_of_exp(−ΔH/RT)_per_s": 18.3}}, "300 °C": {"log10_of_the_rate_per_s": {"ωB97M-V": -40.7, "PBE0-D3(BJ)": -41.4, "r²SCAN-D4": -45.1, "ωB97M(2)": -44.4, "CCSD(T)": -43.4}, "spread_across_methods_in_powers_of_ten": 4.5, "in_ωB97M-V": {"set_by": "the products' parting", "ΔH_kJ_per_mol": 646, "log10_of_the_prefactor_of_exp(−ΔH/RT)_per_s": 18.2}}, "400 °C": {"log10_of_the_rate_per_s": {"ωB97M-V": -32.0, "PBE0-D3(BJ)": -32.6, "r²SCAN-D4": -35.8, "ωB97M(2)": -35.2, "CCSD(T)": -34.3}, "spread_across_methods_in_powers_of_ten": 3.8, "in_ωB97M-V": {"set_by": "the products' parting", "ΔH_kJ_per_mol": 646, "log10_of_the_prefactor_of_exp(−ΔH/RT)_per_s": 18.2}}}, "species": [{"species": "WO2I2", "name": "diiododioxotungsten", "formula": "I2O2W", "spin": "singlet", "starts_relaxed": {"by the learned potential": 16, "by DFT, until clearly higher": 3}, "in_PBE0-D3(BJ)": {"bonds_to_the_centre": [{"ligand": "O", "count": 2, "distances_Å": {"W–O": 1.687}, "bond_order": 1.85, "relaxed_force_constant_N_per_m": 925, "ligand's_intrinsic_charge_e": -0.52}, {"ligand": "I", "count": 2, "distances_Å": {"W–I": 2.601}, "bond_order": 0.97, "relaxed_force_constant_N_per_m": 209, "ligand's_intrinsic_charge_e": -0.21}], "angles_degrees": {"I–W–I": [113], "I–W–O": [109], "O–W–O": [107]}, "centre's_charge_e": {"intrinsic": 1.46, "Bader": 2.39}, "dipole_moment_D": 2.52, "highest_filled_level_eV": -8.41, "orbital_gap_eV": 4.86, "zero_point_energy_kJ_per_mol": 20.7, "entropy_at_298_K_J_per_mol_K": 380, "strongest_harmonic_infrared_bands_[cm⁻¹,km/mol]": [[199, 2], [266, 47], [363, 3], [1019, 134], [1066, 113]], "atoms_Å": "W 0.000 0.000 0.000; O 1.248 -0.893 -0.699; O 0.538 1.594 0.129; I -0.477 -0.930 2.382; I -2.075 -0.071 -1.566"}}, {"species": "WOI2", "name": "diiodooxotungsten", "formula": "I2OW", "spin": "triplet", "⟨S²⟩_in_ωB97M-V": 2.015, "spins_tried": ["singlet", "triplet"], "electronic_energies_of_other_low_spins_over_this_one_kJ_per_mol": {"broken-symmetry singlet (a mixture of spins, with ⟨S²⟩ = 0.75 in ωB97M-V)": {"ωB97M-V": 16.0, "PBE0-D3(BJ)": 22.2, "r²SCAN-D4": 9.3, "ωB97M(2)": 15.8}}, "starts_relaxed": {"by the learned potential": 34, "by DFT, until clearly higher": 10}, "in_PBE0-D3(BJ)": {"bonds_to_the_centre": [{"ligand": "O", "count": 1, "distances_Å": {"W–O": 1.667}, "bond_order": 2.05, "relaxed_force_constant_N_per_m": 972, "ligand's_intrinsic_charge_e": -0.46}, {"ligand": "I", "count": 2, "distances_Å": {"W–I": 2.607}, "bond_order": 0.95, "relaxed_force_constant_N_per_m": 196, "ligand's_intrinsic_charge_e": -0.3}], "angles_degrees": {"I–W–I": [125], "I–W–O": [118]}, "centre's_charge_e": {"intrinsic": 1.06, "Bader": 1.69}, "centre's_intrinsic_spin_population": 2.05, "dipole_moment_D": 1.02, "highest_filled_level_eV": -6.63, "orbital_gap_eV": 3.38, "zero_point_energy_kJ_per_mol": 10.8, "entropy_at_298_K_J_per_mol_K": 377, "strongest_harmonic_infrared_bands_[cm⁻¹,km/mol]": [[190, 2], [251, 49], [1069, 151]], "atoms_Å": "W 0.000 0.000 0.000; O 0.380 -1.621 0.084; I -2.396 0.644 -0.800; I 1.841 1.715 0.682"}}, {"species": "O", "name": "oxygen atom", "formula": "O", "smiles": "[O]", "spin": "triplet", "⟨S²⟩_in_ωB97M-V": 2.004}], "notes_on_the_results": {"doubts": ["ωB97M-V's reaction energy is 30 kJ/mol below CCSD(T)'s 685 (both electronic), so the main value is unsure."]}, "run_times": ["search over shapes, conformers and spins, with the learned potential OrbMol-v2, 2 runs (4 to 5 atoms): 15 to 17 s each on 4 vCPUs (AMD EPYC).", "PBE0-D3(BJ) relaxations and vibrations, in our DFT code (5 atoms): 367 s on 8 vCPUs (AMD EPYC).", "single points in four functionals, with PBE0's charges and bond orders, in our DFT code (5 atoms): 61 s on 8 vCPUs (AMD EPYC).", "PBE0-D3(BJ) relaxations and vibrations, in our DFT code, 2 runs (1 to 4 atoms): 5 to 4,259 s each on 4 vCPUs (AMD EPYC, Intel Xeon).", "single points in four functionals, with PBE0's charges and bond orders, in our DFT code, 3 runs (1 to 4 atoms): 4 to 318 s each on 4 vCPUs (AMD EPYC).", "PBE0 single points without and with spin–orbit coupling, in our DFT code, 3 runs (1 to 5 atoms): 5 to 43 s each on 4 vCPUs (AMD EPYC).", "CCSD(T) in a triple-zeta basis, and MP2 in a quadruple-zeta one, in our DFT code, 2 runs (4 to 5 atoms): 55 to 174 s each on 16 vCPUs (AMD EPYC).", "CCSD(T) in a triple-zeta basis, and MP2 in a quadruple-zeta one, in our DFT code (1 atoms): 4 s on 4 vCPUs (AMD EPYC).", "PBE0-D3(BJ) single points of the two unrelaxed fragments, in our DFT code (4 atoms): 21 s on 4 vCPUs (AMD EPYC)."]}